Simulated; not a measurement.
{"formula": "BaMnSb2", "space_group": "I4/mmm", "property": "vacancy", "of": {"defect": "Sb vacancy", "site": ["Sb", "4c", 0, 0.5, 0], "charge": 0}, "method": {"name": "r²SCAN+rVV10 supercell, relaxed in a fixed cell", "program": "dft", "known_error": "In 25 pure metals the vacancy's energy was 0.3 eV from the measured one on average and up to 1.1 eV off; no alloy or metallic compound was checked, and of magnetic compounds only two oxides, whose O vacancies were 0.3 and 0.9 eV too high."}, "notes": ["It is in an antiferromagnetic supercell of 80 atoms that repeats every 10.0 Å.", "In the compound the chemical potential of Sb is at most its element's, and wherever it is lower, the vacancy costs less by as much.", "An element's sites are numbered in the order in which the structure lists them.", "The values leave out spin–orbit coupling.", "The remaining notes are on the crystal's structure and ground state.", "A real form can lie above another if it is made at high pressure or temperature. DFT can also misrank two forms, as r²SCAN puts rutile above anatase, and hcp Co above bcc.", "r²SCAN+rVV10 can give a metal moments that are too large, or that the real one lacks, and can choose the wrong order."], "caution": "Some of these results are doubtful; see the notes after them.", "structure": {"cell": {"a": 4.45, "c": 24.532}, "sites": [["Ba", "4e", 0, 0, 0.1131], ["Mn", "4d", 0, 0.5, 0.25], ["Sb", "4c", 0, 0.5, 0], ["Sb", "4e", 0, 0, 0.3163]], "relaxed_in": "r²SCAN+rVV10", "starting_structure": "a calculated one from the Materials Project"}, "values": {"formation_energy_with_its_atom_put_in_its_element_eV": 0.97, "the_same_with_no_atom_moved_eV": 1.16, "element_as": "rhombohedral Sb (space group R-3m)", "change_of_net_moment_muB": 0.0}, "ground_state": {"method": "r²SCAN+rVV10", "program": "dft", "energy_above_hull_meV_per_atom": 10, "magnetic_order": "antiferromagnetic"}, "notes_on_the_results": {"notes": ["Another defect let the crystal relax to a form that is 7 meV per atom lower, so the crystal may be unstable, though in a metal so small a gain may come from the sampling of k-points.", "Of the sites that DFT relaxed, the cheapest is Sb1. The energy with no atom moved is rough, since it adds the gain by relaxing as found on the relaxation's coarser k-points.", "Relaxing moves the nearest atoms: 4 Sb by under 0.01 Å on average; 4 Ba by 0.02 Å inwards.", "The final run's finer k-points lowered the vacancy's energy by 0.10 eV, which is included. A learned potential (PET-OMat) finds the crystal itself ready to distort, which may be its own error, so DFT started from the undistorted crystal. Other minima weren't looked for, and one may be lower. Also relaxed: Sb2, 1.83 eV higher (its largest move is Mn's 0.45 Å and its shortest new contact is Mn–Mn at 3.58 Å). That comparison is only on the relaxation's coarser k-points.", "The remaining notes are on the crystal's structure and ground state.", "The crystal lies 10 meV per atom above another structure of this formula, one from our own calculations in space group Imm2.", "The ground state's bands, in r²SCAN+rVV10, touch or overlap only slightly, and that functional can close a real gap."]}, "run_times": {"this_property": ["The learned potential PET-OMat, relaxations of a supercell with a vacancy (79 atoms, 2 defect positions): 97 s on 16 vCPUs (AMD EPYC).", "r²SCAN+rVV10 relaxation in a fixed cell, 3 runs (9 k-points, spin-polarised): from 2.5 min (80 atoms, 4 steps) to 13 min (79 atoms, 12 steps) on 16 vCPUs (AMD EPYC), summing to 18 min.", "r²SCAN+rVV10 single point, 3 runs (spin-polarised): from 1.9 min (79 atoms, 9 k-points) to 8.2 min (79 atoms, 60 k-points) on 16 vCPUs (AMD EPYC), summing to 12 min.", "r²SCAN+rVV10 single point (16 atoms, 45 k-points, spin-polarised): 34 s on 4 vCPUs (AMD EPYC).", "Together these used 8.7 vCPU-hours.", "Its runs, timed or not, include those on the perfect crystal, but not any shared ones behind its element's energy."]}}